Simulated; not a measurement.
{"formula": "Sr2TiIrO6", "space_group": "Fm-3m", "property": "optical response and colour of a metal", "method": {"name": "r²SCAN", "program": "dft", "known_error": "In our tests on 21 metals, its reflectance near 633 nm missed the measured one by 4 percentage points in the median, but by 19 to 28 in copper, TiN and AuAl₂, and in an earlier test by 38 in VN."}, "notes": ["The spectrum is that of independent particles, without local fields or spin–orbit coupling. The free electrons' damping isn't calculated, but taken as 0.1 eV. The transitions between bands are smeared by 0.1 eV, and their lifetimes, which would smooth peaks and dips, are left out.", "A reflectance is a flat surface's at normal incidence, and the colour is that of its mirror reflection in daylight. They and ε are means over polarisations. The film is free-standing and has that mean ε, and the sunlight is AM1.5G. The sphere is far smaller than the wavelength, and a value for a range is a mean over photon energy. The dip is the lowest clear local minimum from 390 to 750 nm, and its place is only rough.", "These are the figures of the magnetic order that is given, and can change much with that order. The plasma energy and colour can be far off if the moments are false.", "The lowest plasmon is taken as the first energy at which ε₁ rises through zero with an ε₂ under 2, or under 5 if that zero is sharp. The strongest peak of energy loss can lie far higher.", "The remaining notes are on the crystal's structure and ground state.", "Without a U, r²SCAN can turn an insulating oxide or halide with moments into a metal.", "r²SCAN can give a metal moments that are too large, or that the real one lacks, and can choose the wrong order."], "caution": "The crystal's structure or ground state is in some doubt; see the notes after the results.", "values": {"unscreened_plasma_energy_of_free_electrons_eV": 2.39, "lowest_plasmon_eV": 1.0, "interband_onset_eV": null, "width_of_clear_window_above_plasmon_eV": 1.21, "reflectance_percent": {"450 nm": 27, "550 nm": 28, "633 nm": 19, "650 nm": 18}, "permittivity_at_633_nm": {"ε1": 6.6, "ε2": 0.09}, "dip_in_reflectance": {"wavelength_nm": 480, "reflectance_percent": 23}, "interband_ε2": {"0.5 eV": 1.3, "0.75 eV": 0.3, "1 eV": 0.1, "1.25 eV": 0.04, "1.5 eV": 0.01, "2 eV": 0.02, "3 eV": 7.2, "5 eV": 5.4}, "colour_CIELAB": {"L*": 58, "a*": -10, "b*": -1, "C*": 10}, "sunlight_absorbed_by_an_opaque_piece_percent": 75, "daylight_through_a_10_nm_film_percent": 70, "absorption_of_a_small_sphere_in_water_um2_per_um3": {"400 to 700 nm": 8.1, "700 to 1350 nm": 2.0}, "mean_interband_ε2_from_800_to_2500_nm": 0.23}, "structure": {"cell": {"a": 7.847}, "sites": [["Sr", "8c", 0.25, 0.25, 0.25], ["Ti", "4a", 0, 0, 0], ["Ir", "4b", 0.5, 0.5, 0.5], ["O", "24e", 0.2475, 0, 0]], "relaxed_in": "r²SCAN", "starting_structure": "a calculated one from the Alexandria database"}, "ground_state": {"method": "r²SCAN", "program": "dft", "energy_above_hull_meV_per_atom": 0, "magnetic_order": "ferromagnetic"}, "notes_on_the_results": {"notes": ["With the transitions between bands, the lowest plasmon lies at 1.00 eV, where the mean ε₁ rises through zero and ε₂, with the free electrons' part, is 0.65.", "Up to 8 eV, the mean ε₂ of the transitions between bands has local peaks of 7.5 at 3.0 eV and 5.6 at 4.8 eV. It is already over 1 at 0.3 eV, the lowest energy that is looked at, so no onset is given. But it falls under 1 higher up. Counting only energies below 5 eV, it stays there longest from 0.54 eV, and that stretch ends at 2.21 eV. It stays under 1 from the plasmon up to 2.21 eV, which is a clear window of 1.21 eV.", "Between 0.5 and 5 eV, a small sphere of it in water absorbs with its most prominent peak at 0.82 eV, where its cross-section for each volume is 70 μm² per μm³ and ε is −3.4 + 1.2i. The sphere's plasmon needs ε₁ near −3.5 and a small ε₂.", "The remaining notes are on the crystal's structure and ground state.", "The Ir ions lie on a symmetry axis and, by a rough count from the net moment, may have their d level partly filled. Uniform strains that split it led to no clearly lower state, but no run started from a Jahn–Teller distortion that alternates from ion to ion. So r²SCAN could have missed a gap that needs such a distortion, or an order of the orbitals or charges.", "The moments vanish in a run with spin–orbit coupling, so the magnetic order that is given may exist only without it."]}, "run_times": {"this_property": ["r²SCAN single point with independent-particle optics (10 atoms, 1,024 k-points, 103 bands, k·p interpolation between the k-points, spin-polarised): 73 s on 4 vCPUs (Intel Xeon)."]}}